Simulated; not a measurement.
{"formula": "Ag3TaS4", "space_group": "P-43m", "property": "point defect", "of": {"defect": "Ni on Ta's site"}, "method": {"name": "DD-RSH-CAM supercell at one k-point, with the atoms held where r²SCAN+rVV10 left them after a search in PBEsol, and corrected for its size", "program": "VASP 6.6.1, with our DFT code for the band gap and the permittivities, and pydefect 0.10.1 for the correction", "known_error": "Only four levels of V to Ni in semiconductors were checked, which were 0.5 eV from measured ones on average and up to 1.2."}, "notes": ["Charges from +1 to −4 were calculated, in a supercell of 48 atoms whose images lie 10.4 Å apart. There, at one mean-value k-point, away from Γ, VASP relaxed 32 defect structures with PBEsol, and then, with r²SCAN+rVV10, the best at each charge that the defect held. A relaxation stops, often at its first step in the second functional, once it is predicted to gain under 4 meV more in the first or 8 meV in the second, and that gain is counted. One that runs out of steps may have up to 50 meV left. The size correction (after Kumagai and Oba) uses a static permittivity of 4.9.", "VASP then ran DD-RSH-CAM on six of the defect's structures and on the perfect cell, with the atoms held. Those are the states that were stable in r²SCAN or might become so, with any other spin that lay lowest in PBEsol but that neither of the two could hold, and the hybrid hasn't tested any other charge. The valence-band top is the perfect cell's highest level, moved by r²SCAN's step from its k-point to the true top, and the gap of 3.7 eV is DD-RSH-CAM's by our DFT code. These values leave out spin–orbit coupling, which narrows the ground state's gap by 0.05 eV. DD-RSH-CAM's share of exact exchange falls from 100% at short range to 22% at long range, which is the inverse of the crystal's electronic permittivity, and is half way between at 0.4 Å. Where a band edge is made of d levels whose shell isn't full, DD-RSH-CAM's gap can be far too wide: by 1 to 3 eV in the monoxides from MnO to NiO (Liu et al., 2020, J. Phys.: Condens. Matter 32, 015502). In our tests it is 0.7 eV too wide in TiO₂, whose shell is empty, and in LiCoO₂, whose cobalt has no moment, it is 6.5 eV where HSE06 gives 4.2.", "Only the nearest neighbours are listed, so longer bonds may be left out.", "The remaining notes are on the crystal's structure and ground state.", "r²SCAN+rVV10 puts Cu's and Ag's filled d levels too high, so such a compound's gap is typically 0.6 to 1.1 eV too narrow, and can close."], "caution": "Some of these results are doubtful; see the notes after them.", "structure": {"cell": {"a": 6.015}, "sites": [["Ag", "3c", 0, 0.5, 0.5], ["Ta", "1b", 0.5, 0.5, 0.5], ["S", "4e", 0.2762, 0.2762, 0.2762]], "relaxed_in": "r²SCAN+rVV10", "starting_structure": "a calculated one, made by putting other elements into a structure from the Materials Project or the Crystallography Open Database and relaxing it with the learned potential PET-OMat"}, "values": {"host_band_gap_eV": 3.72, "stable_charges": [0, -1, -2, -3], "further_charges_may_be_stable": true, "transition_levels": [{"charges": "0/-1", "above_valence_band_eV": 0.74, "below_conduction_band_eV": 2.98}, {"charges": "-1/-2", "above_valence_band_eV": 2.37, "below_conduction_band_eV": 1.35}, {"charges": "-2/-3", "above_valence_band_eV": 2.77, "below_conduction_band_eV": 0.95}]}, "ground_state": {"method": "r²SCAN+rVV10", "program": "our DFT code", "energy_above_hull_meV_per_atom": 34, "magnetic_order": "none"}, "notes_on_the_results": {"notes": ["As the Fermi level rises through the gap, the defect's charge goes from 0 to −1, then −2, then −3. (0/−1) lies 0.74 eV above the valence-band top and 2.98 eV below the conduction-band bottom. (−1/−2) lies 2.37 eV above the valence-band top and 1.35 eV below the conduction-band bottom. (−2/−3) lies 2.77 eV above the valence-band top and 0.95 eV below the conduction-band bottom. No positive state was found to be stable in the gap.", "Counting from the valence-band top, the study from r²SCAN+rVV10's energies, in HSE06's gap of 2.8 eV, has (+1/0) at 0.15 eV; (0/−1) at 1.03 eV; (−1/−2) at 1.94 eV; (−2/−3) at 2.75 eV. That puts (+1/0) 2.62 eV, (0/−1) 1.75 eV, (−1/−2) 0.84 eV and (−2/−3) 0.03 eV below HSE06's conduction-band bottom.", "At a charge of −3, with two unpaired electrons and 92% of the atoms' spin on one Ni, it has 3 S at 2.28 Å and 3 Ag at 2.63 Å, where Ta had 4 S at 2.33 Å (of which 1 S is now 4.24 Å away), and lies 0.7 Å off the site, and one S atom has moved 1.2 Å away from the defect's site. At a charge of −2, with three unpaired electrons and 69% of the atoms' spin on one Ni, it has 3 S at 2.23 Å, where Ta had 4 S at 2.33 Å (of which 1 S is now 3.98 Å away), and lies 0.5 Å off the site, and one S atom has moved 1.1 Å away from the defect's site. At a charge of −1, with two unpaired electrons and 59% of the atoms' spin on one Ni, it has 4 S at 2.25 to 2.28 Å, where Ta had 4 S at 2.33 Å. At a charge of 0, with one unpaired electron and 61% of the atoms' spin on one Ni, it has 4 S at 2.22 Å, where Ta had 4 S at 2.33 Å.", "At a charge of 0, DD-RSH-CAM leaves a force of 2.3 eV/Å, net of any in the perfect cell, on an atom, so that state might gain up to some tenths of an eV by relaxing.", "Where Ni has a partly filled d or f shell, its levels are less sure, since its structures and spins come from semilocal functionals, and a hybrid too can misplace such a shell. At a charge of −4 a state with three unpaired electrons lay lowest in PBEsol, but had some of its charge in a band. So the one that was kept, with one unpaired electron, may be an excited state, and that charge more stable than it seems.", "These further numbers aren't settled. A state at a charge of −4 isn't counted, since a carrier is held only weakly or loosely, and a distortion that wasn't calculated might trap it. If it is counted, then by DD-RSH-CAM's own states, at +1, 0, −1, −2, −3 and −4, the uncounted state at a charge of −4 misses being stable by 0.95 eV. The energy of so spread an electron depends on the cell. At its one k-point, the perfect crystal's lowest empty level lies 0.16 eV above the conduction-band bottom, and the electron gains up to 0.36 eV by exchange with itself.", "In r²SCAN another spin lay about as low at a charge of 0 and −2. The hybrid may not have been run with that spin, so such a charge may be more stable than it seems here."]}, "run_times": {"this_property": ["Our DFT code, r²SCAN DFPT permittivity and Born charges with their ground state (8 atoms, 5×5×5 k-mesh, further k-points of its own for the field's response): 20 s on 4 vCPUs (AMD EPYC).", "Our DFT code, RPA@r²SCAN dielectric matrix at one q-point with its ground state (8 atoms, 4 k-points, 908 empty bands, 150 eV screening cutoff): 16 s on 16 vCPUs (Intel Xeon).", "Our DFT code, DD-RSH-CAM single point (8 atoms, 54 k-points): 54 s on 16 vCPUs (Intel Xeon).", "Our DFT code, DD-RSH-CAM's screened stand-in single point with band energies (8 atoms, 54 k-points, bands at 2 k-points): 86 s on 16 vCPUs (Intel Xeon).", "Our DFT code, r²SCAN single point, 2 runs (8 atoms): 7 s (54 k-points) and 8 s (256 k-points) on 4 vCPUs (AMD EPYC).", "Our DFT code, r²SCAN single point with band energies, 3 runs (8 atoms, 54 k-points): from 7 s (bands at 6 k-points) to 11 s (bands at 4 k-points) on 4 vCPUs, summing to 26 s.", "Our DFT code, HSE06 single point with band energies (8 atoms, 54 k-points, bands at 2 k-points): 42 s on 16 vCPUs (AMD EPYC).", "Our DFT code, r²SCAN single point with band energies (8 atoms, 5×5×5 k-mesh, bands at 4 k-points): 6 s on 4 vCPUs (AMD EPYC).", "Our DFT code, r²SCAN DFPT Γ-point phonons, permittivity and Born charges with their ground state (8 atoms, 5×5×5 k-mesh, further k-points of its own for the field's response): 24 s on 16 vCPUs (AMD EPYC).", "pydefect, finite-size charge corrections, 43 runs: 2 to 3 s each on 4 vCPUs, summing to 95 s.", "Its runs, timed or not, include those on the perfect crystal, and the semilocal search for the defect's structures."]}}